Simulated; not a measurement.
{"formula": "La2MgGe3", "space_group": "Pnma", "property": "orbital make-up of the electronic states", "method": {"name": "r²SCAN, with Löwdin's projections of the states", "program": "our DFT code", "known_error": "In our tests on 61 crystals, our DFT code and VASP agreed within 0.05 eV on a centre and 1 point on a share nine times in ten, but another choice of orbitals often changes a share by 10 to 60% of itself, and typically moves a centre by 0.1 eV, or by 0.3 for an early metal's d and 0.7 for a metal's p."}, "notes": ["Our DFT code projects the states on free atoms' orbitals, made orthogonal by Löwdin's method, and our own script averages over energy, so counts and shares are approximate.", "A shell's centre is the mean energy of the middle 80% of its filled states, over all its element's atoms, and its marks are the means around their 10% and 90% points. Its count includes its share of the bonds, so a formally empty shell has one too.", "Energies are from the Fermi level, and states are counted down to −12 eV, or −17 for La 5d, Ge 4s and Ge 4p. A shell may have gaps between its marks, so its centre is a mean and needn't be a level. Weight in a distant band can pull a mark far out, and the centre too.", "Densities of states are of both spins, and are converged to about 5%, except beside narrow peaks and in dips. Those at the Fermi level are averaged over about 0.1 eV, so beside a steep edge they take in its tail.", "The rest of the states lies in shells that aren't named, such as most elements' outer s, or in no orbital, as between the atoms. Most metals' empty p shells aren't projected on, so their neighbours' counts and shares take in part of that weight.", "The d shell of La is wide enough to take in part of the neighbours' states, so its weight in the filled states and at the Fermi level can be too high.", "The f shell of La is empty in the free atom, so its count is mixed in from other states, and its weight in the filled states and at the Fermi level depends much on the projection."], "caution": "The crystal's structure or ground state is in some doubt; see the notes after the results.", "structure": {"cell": {"a": 7.069, "b": 4.504, "c": 19.046}, "sites": [["La", "4c", 0.1629, 0.25, 0.0812], ["La", "4c", 0.1962, 0.25, 0.2999], ["Mg", "4c", 0.4488, 0.25, 0.9403], ["Ge", "4c", 0.129, 0.25, 0.6883], ["Ge", "4c", 0.2453, 0.25, 0.467], ["Ge", "4c", 0.4872, 0.25, 0.6901]], "relaxed_in": "r²SCAN", "starting_structure": "a calculated one from the Alexandria database"}, "values": {"filled_shells": {"La 5d": {"electrons_per_atom": 2.1, "centre_eV": -2.27, "lower_mark_eV": -7.4, "upper_mark_eV": -0.6}, "La 4f": {"electrons_per_atom": 0.2, "centre_eV": -1.46, "lower_mark_eV": -4.8, "upper_mark_eV": -0.4}, "Ge 4s": {"electrons_per_atom": 1.4, "centre_eV": -8.3, "lower_mark_eV": -10.5, "upper_mark_eV": -4.9}, "Ge 4p": {"electrons_per_atom": 3.1, "centre_eV": -2.22, "lower_mark_eV": -5.1, "upper_mark_eV": -0.8}}, "states_at_the_fermi_level_per_eV_per_atom": 0.11, "mean_states_per_eV_per_atom_in_ranges_from_the_fermi_level": {"−1.5 to 0 eV": 0.58, "−0.3 to 0 eV": 0.16, "0 to 0.3 eV": 0.27, "0 to 1.5 eV": 0.49}, "shares_at_the_fermi_level_percent": {"La 5d": 47, "Ge 4p": 38, "La 4f": 9, "Ge 4s": 2, "the rest": 5}, "states_at_the_fermi_level_per_eV_per_atom_of_its_element": {"La 5d": 0.15, "La 4f": 0.03, "Ge 4s": 0.004, "Ge 4p": 0.082}}, "ground_state": {"method": "r²SCAN", "program": "our DFT code", "energy_above_hull_meV_per_atom": 0, "magnetic_order": "none"}, "notes_on_the_results": {"notes": ["Within 1.5 eV of the Fermi level the density of states, per eV and atom and averaged over about 0.1 eV, is highest (0.95) at −1.45 eV. It stays above half of that from −2.73 to −0.58 eV, which reaches beyond those 1.5 eV. Within 1.5 eV of the Fermi level it is lowest (0.094) at −0.05 eV.", "The remaining notes are on the crystal's structure and ground state.", "The ground state's bands, in r²SCAN, touch or overlap only slightly, and that functional can close a real gap."]}, "run_times": {"this_property": ["Our DFT code, r²SCAN single point with density of states (24 atoms, 120 k-points, 600-point k-mesh for the density of states): 3.9 min on 16 vCPUs (Intel Xeon)."]}}